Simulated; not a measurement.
{"formula": "Y2CoGe6", "space_group": "Amm2", "property": "Bader charges", "method": {"name": "r²SCAN, with Bader's analysis of the density", "program": "our DFT code", "known_error": "In our tests on over 100 crystals, our DFT code's and VASP's mean charges of an element differed by 0.01 e in the median, and by about 0.3 e at most, in perchlorates, where our DFT code's match a calculation with all the electrons."}, "notes": ["Sites are numbered by element in the order of the structure's list, and are given only where an element's atoms differ by 0.05 e or more.", "A Bader charge is not an oxidation state: in a salt it's usually smaller, and in an alloy it also counts how the atoms share the space.", "Our own script averages the atoms' charges, and gives any maximum of the density on a bond between two like atoms of a non-metal or metalloid to those atoms.", "Electrons between the atoms, as in an electride, count as an atom's unless the density has a maximum there.", "The remaining notes are on the crystal's structure and ground state.", "r²SCAN puts the magnetic metals Cr, Fe and Co too low in energy beside many of their compounds, so one that has been made can seem unstable, most of all where that element is among its competing phases."], "structure": {"cell": {"a": 4.048, "b": 3.964, "c": 21.471}, "sites": [["Y", "2a", 0, 0, 0], ["Y", "2a", 0, 0, 0.3349], ["Co", "2b", 0.5, 0, 0.559], ["Ge", "2a", 0, 0, 0.6127], ["Ge", "2a", 0, 0, 0.7284], ["Ge", "2b", 0.5, 0, 0.1136], ["Ge", "2b", 0.5, 0, 0.23], ["Ge", "2b", 0.5, 0, 0.4531], ["Ge", "2b", 0.5, 0, 0.8792]], "relaxed_in": "r²SCAN", "starting_structure": "a calculated one from the Materials Project"}, "values": {"mean_charges_e": {"Y": 1.66, "Co": -0.59, "Ge": -0.46}, "charges_of_unlike_sites_e": {"Y1": 1.7, "Y2": 1.63, "Ge1": -0.12, "Ge2": -0.31, "Ge3": -0.07, "Ge4": -0.33, "Ge5": -0.91, "Ge6": -0.99}, "mean_basin_volumes_Å3": {"Y": 15.4, "Co": 14.2, "Ge": 21.2}}, "ground_state": {"method": "r²SCAN", "program": "our DFT code", "energy_above_hull_meV_per_atom": 50, "magnetic_order": "none"}, "run_times": {"this_property": ["Our DFT code, r²SCAN single point with Bader charges (9 atoms, 560 k-points): 55 s on 4 vCPUs (AMD EPYC)."]}}